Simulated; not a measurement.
{"material": "amorphous C₆₃H₂₀Si₁₀N₇ at 2.733 g/cm³", "nominal_atomic_percent": {"C": 63.0, "H": 20.0, "N": 7.0, "Si": 10.0}, "how_its_cells_were_made": "Learned potentials (NEPs) cooled 6 melts of about 118 atoms (starting temperature 4000 K) at 8.8 to 35 K/ps, at the stated density. Of several coolings of each, the amorphous one of lowest energy was annealed by the learned potential PET-MAD. The amorphous ones were 6 from NEP89. VASP, in r²SCAN+rVV10 without spin, then relaxed each glass's atoms at 0 K. Springs hindered gas molecules from forming while it was hot. The density is an input. So fast a quench leaves far more dangling bonds than a real film has, and the composition may really crystallise or unmix.", "cell": "Number 6 of 6. One cell's values scatter about the glass's.", "atoms_in_the_cell": {"C": 74, "H": 24, "N": 8, "Si": 12}, "structure": {"method": "A learned potential's quench, last relaxed in r²SCAN+rVV10 by our DFT code.", "cubic_cell_side_angstrom": 9.389, "positions_angstrom": {"C": [[0.24, 4.82, 8.8], [4.3, 0.55, 4.21], [5.07, 5.79, 1.81], [4.01, 0.74, 5.69], [4.3, 7.49, 4.35], [2.36, 6.77, 1.22], [6.73, 8.41, 2.87], [1.72, 0.83, 4.74], [6.13, 3.71, 6.57], [4.75, 7.18, 1.91], [2.58, 4.11, 8.49], [0.6, 6.78, 4.8], [4.13, 8.85, 6.53], [8.9, 0.9, 2.51], [0.35, 4.78, 0.95], [3.95, 5.06, 1.56], [8.56, 4.94, 3.98], [2.79, 1.58, 5.49], [3.52, 7.63, 1.24], [5.47, 6.83, 4.71], [8.97, 8.88, 2.08], [3.09, 5.51, 4.49], [3.92, 8.94, 8.04], [6.6, 4.93, 5.84], [8.06, 0.21, 6.21], [8.06, 8.24, 6.81], [0.49, 6.51, 6.32], [9.26, 0.91, 6.77], [0.91, 2.63, 3.5], [2.07, 3.38, 4.01], [5.08, 3.54, 7.73], [7.45, 3.13, 7.04], [8.28, 6.49, 2.08], [3.28, 2.62, 4.47], [7.76, 5.39, 2.94], [7.93, 4.26, 5.1], [5.4, 8.25, 2.58], [2.63, 5.52, 1.51], [1.8, 0.51, 3.3], [0.92, 9.0, 6.61], [1.08, 1.52, 2.44], [5.15, 2.01, 7.76], [4.31, 4.85, 4.76], [0.45, 1.73, 4.63], [5.48, 5.52, 5.04], [1.66, 5.73, 6.9], [5.14, 1.57, 6.24], [7.02, 6.0, 6.79], [1.72, 4.4, 1.35], [7.04, 8.65, 4.24], [2.56, 3.52, 0.48], [3.7, 4.08, 7.49], [1.53, 8.91, 5.35], [1.76, 7.74, 4.42], [3.05, 6.91, 4.43], [0.11, 2.26, 5.96], [8.36, 3.26, 5.92], [1.9, 4.69, 4.28], [6.57, 7.63, 5.04], [4.38, 3.46, 4.94], [1.51, 4.84, 8.09], [0.09, 7.78, 7.04], [0.01, 6.14, 1.42], [8.75, 0.96, 3.99], [1.66, 8.6, 3.08], [7.18, 7.26, 6.23], [0.63, 5.47, 4.04], [5.37, 2.87, 5.62], [7.97, 0.18, 4.75], [7.83, 7.94, 2.01], [0.82, 8.31, 1.97], [4.55, 8.75, 3.68], [0.96, 7.17, 1.07], [3.92, 3.69, 1.16]], "H": [[3.83, 6.14, 8.38], [1.98, 5.06, 6.12], [7.4, 2.08, 7.25], [3.27, 3.56, 6.65], [5.98, 0.93, 6.05], [0.11, 3.3, 3.21], [3.35, 8.68, 1.42], [3.47, 8.07, 6.19], [9.06, 4.07, 1.4], [3.85, 5.08, 7.1], [7.61, 8.46, 7.8], [7.17, 0.67, 6.61], [0.8, 5.81, 3.01], [5.52, 3.99, 8.6], [9.07, 7.29, 4.5], [6.2, 1.85, 8.02], [1.67, 3.91, 2.29], [5.14, 8.5, 6.36], [4.67, 3.53, 0.39], [9.12, 5.77, 8.53], [2.52, 6.39, 7.04], [2.42, 1.99, 6.43], [0.95, 2.81, 6.41], [9.02, 5.85, 6.4]], "N": [[5.99, 7.32, 9.04], [1.63, 1.29, 8.74], [6.48, 0.48, 0.39], [6.32, 2.8, 2.0], [3.88, 1.14, 1.02], [7.06, 4.68, 0.15], [3.98, 1.72, 3.54], [8.49, 2.22, 0.12]], "Si": [[7.23, 8.31, 0.27], [4.65, 2.28, 2.08], [4.31, 7.4, 8.91], [7.44, 1.63, 1.35], [9.34, 1.0, 8.64], [2.11, 9.12, 8.22], [6.54, 4.62, 1.83], [8.17, 3.68, 8.67], [0.2, 7.98, 8.91], [7.09, 6.12, 8.59], [2.21, 1.77, 0.85], [4.84, 0.79, 9.06]]}}, "density": {"method": "It's an input.", "g_per_cm3": 2.73}, "pressure": {"method": "The static pressure at that density, in r²SCAN+rVV10 by our DFT code.", "known_error": "It was within 1.5 GPa of VASP's in 19 films. It depends on the quench, and isn't a prediction of a deposited film's stress.", "caution": "Some of these results are doubtful; see the notes after them.", "gpa": 17.6, "notes_on_the_results": {"caution": ["At this density the quenched network is strongly compressed, so the values below aren't those of a film that is free of stress."]}}, "thermal_conductivity": {"method": "Calculated by the harmonic theory of Allen and Feldman, in r²SCAN+rVV10 without spin, by our plane-wave PAW DFT code. That relaxed the cell's atoms again at its volume, to 0.003 eV/Å, and found its force constants by perturbation theory, at 500 eV and the k-point (¼, ¼, ¼). They were interpolated to 4×4×4 wavevectors. The long-ranged forces of the Born charges are left out in this cell, where the filled and empty levels at that k-point, which may be a defect's, lie within 0.5 eV, and the levels there are smeared by 0.05 eV. A mode's diffusivity sums its couplings to the others by the heat flux, and we gave that sum's delta function a Gaussian's standard deviation of 2.5 meV, which is four spacings of the lower half of the modes. The modes have Bose–Einstein statistics, and the structure is frozen at every temperature. Anharmonicity, the long free paths of sound waves, any electrons' heat and a film's interfaces are left out.", "known_error": "It failed its check, and can read far too low. For 17 films of silicon nitride, silicon and carbon at room temperature, it gave a median 0.7 of the measured value, and 0.4 to 1.0 for eight in ten. It told them apart no better than one constant does. Hydrogenated silicon came out at a third of the measured value, and a bulk diamond-like carbon at under a tenth. Three carbon films read 0.8 to 1.5 at room temperature, and 0.4 to 0.9 at 100 K.", "cautions": ["Some of these results are doubtful; see the notes after them."], "at_300_k_w_per_m_k": 1.48, "along_x_y_and_z_at_300_k_w_per_m_k": [1.57, 1.69, 1.17], "by_temperature_w_per_m_k": {"100 K": 0.438, "150 K": 0.76, "200 K": 1.05, "250 K": 1.28, "300 K": 1.48, "400 K": 1.76, "500 K": 1.94, "600 K": 2.06}, "notes_on_the_results": {"cautions": ["In this cell, halving or doubling the Gaussian changes the value at 100 K by 25%."]}}, "run_times": ["r²SCAN+rVV10 relaxation, perturbation theory and Allen–Feldman sums in our DFT code (118 atoms): 457 s on 16 vCPUs (AMD EPYC)."]}